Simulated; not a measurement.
{"formula": "Ba2EuSbO6", "space_group": "Fm-3m", "property": "refractive index and optical absorption", "method": {"name": "r²SCAN by independent particles, moved to HSE06's gap, without excitons, local fields, phonons or spin–orbit coupling", "program": "dft", "known_error": "We have no test on magnets, and in our tests on 54 other crystals with direct gaps over 1.2 eV, it missed the refractive index measured below the gap by 3% on average."}, "notes": ["Spin–orbit coupling, which is left out, splits a partly filled f shell, and may change the gap and this spectrum markedly.", "The onsets share the error of HSE06's gap. We have no test on trivalent europium, whose empty 4f level may set the gap, and in our tests on three chalcogenides of divalent europium, whose gaps start from 4f levels, HSE06 was 1 to 1.5 eV narrower than the measured gap.", "The remaining notes are on the crystal's structure and ground state.", "r²SCAN puts Eu's filled 4f levels too high, which narrows the gap of a compound of divalent Eu or closes it, and its volume can be 5% too small. It also binds trivalent Eu too weakly, by about 0.6 eV for each Eu atom beyond its usual error, in our test against measurement.", "Beside the open 4f shell of trivalent Ce, Eu or Yb, the gap in r²SCAN usually opens at the 4f levels, and was 4 to 8 times too narrow in our tests on five oxides.", "r²SCAN can choose the wrong magnetic order, or give one to a crystal that really has none."], "caution": "Some of these results are doubtful; see the notes after them.", "structure": {"cell": {"a": 8.514}, "sites": [["Ba", "8c", 0.25, 0.25, 0.25], ["Eu", "4a", 0, 0, 0], ["Sb", "4b", 0.5, 0.5, 0.5], ["O", "24e", 0.2663, 0, 0]], "relaxed_in": "r²SCAN", "starting_structure": "a measured one from the Crystallography Open Database"}, "values": {"refractive_index_at_long_wavelengths": 1.86, "electronic_permittivity": 3.47, "refractive_index_at_589_nm": 1.89, "abbe_number": 43, "onset_of_direct_absorption_at_1_per_μm_eV": 3.75, "onset_above_band_gap_eV": 0.15, "onset_of_direct_absorption_at_10_per_μm_eV": 4.0, "direct_absorption_at_589_nm_per_μm": 0, "efficiency_of_an_ideal_solar_cell_0.5_μm_thick_by_direct_absorption_percent": 0.4}, "ground_state": {"method": "r²SCAN", "program": "dft", "energy_above_hull_meV_per_atom": 0, "magnetic_order": "ferromagnetic", "kind_of_order_is_decided_in_this_method": false}, "notes_on_the_results": {"notes": ["Every transition is moved up by 3.16 eV, which makes the least direct gap 3.69 eV, as in HSE06. The band gap in HSE06 is 3.61 eV, and without phonons nothing is absorbed between the two.", "The transition across r²SCAN's least direct gap, at L, is forbidden or nearly so: its Kane energy 2|p|²/m is under 0.01 eV. No transition at that point up to 3.0 eV higher has a mean Kane energy of 1 eV.", "Some polarisation reaches 1 per μm at 3.74 eV, and at 3.84 eV all of them do, a spread of 0.10 eV.", "Up to 11 eV, the mean ε₂, smoothed, has peaks of 1.0 at 4.1 eV, 0.66 at 6.2 eV and 5.7 at 10.4 eV.", "The shift exceeds the gap that it corrects, so the strength of the absorption near the edge is uncertain. Where that absorption is strong, the index is uncertain too, even at long wavelengths. In a magnet one shift for all transitions is crude, and those within an ion's own shell, which colour many such crystals, are missing. Its magnetic order, with its orbitals, has less symmetry than the given structure, and so adds to any difference between polarisations. Domains, or warmth, would average that part out. If p, d or f levels of Sb form a band edge, spin–orbit coupling mixes them, which can brighten a weak or forbidden transition, though not one that parity forbids, and can shrink the spread between polarisations. r²SCAN misplaces the f levels of Eu, so the transitions from or to them are unreliable.", "The order of its spins splits polarisations that the given structure makes alike, so the spread of the onsets is unsure, and the birefringence may owe something to that order.", "The remaining notes are on the crystal's structure and ground state.", "Its Eu has a moment of about 6 μB, which marks it as trivalent, or nearly so. The real trivalent ion has no moment in its ground state, since its orbital moment, which is left out here, cancels its spin. r²SCAN also puts its one empty majority-spin 4f level at or just above the Fermi level, which closes any real gap or makes it far too narrow.", "The magnetic order is undecided, since the lowest states are too close to rank with confidence.", "The gap depends on the order: in r²SCAN and on the same k-points, another state, with opposed spins and no net moment, has a gap that is 0.15 eV wider.", "A distortion to a lower symmetry strains the crystal by up to 0.3%, which is averaged out in the structure that is given."]}, "run_times": {"this_property": ["HSE06 single point (10 atoms, 4×4×4 k-mesh, spin-polarised): 15 s on 16 vCPUs (AMD EPYC).", "r²SCAN single point with independent-particle optics, 2 runs (10 atoms, 6×6×6 k-mesh, spin-polarised): 36 s (1 k-point for the optics, 36 empty bands) and 9.7 min (55 empty bands) on 4 vCPUs (AMD EPYC).", "Together these used 45 vCPU-minutes."]}}